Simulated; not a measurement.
{"material": "amorphous Si₀.₆Ba₀.₄O₁.₆ on GaN", "family": "amorphous insulators on GaN and silicon carbide", "design": {"channel": "GaN", "host": "Si", "guest": "Ba", "share": 0.4, "nitrogen": 0}, "what": "one periodic stack of amorphous Si₀.₆Ba₀.₄O₁.₆ and GaN(0001), with two interfaces", "formula": "Ba17Ga120H18N120O78Si26", "method": "Quenched from the melt with the learned potential PET-MAD, and partly relaxed in r²SCAN with the channel's inner planes held. The barriers use this stack's line-up, HSE06 edges for the channel, and dielectric-dependent PBE0 edges for the vibrating glass. The channel is two mirrored halves, whose backs are capped with hydrogen and face each other across a gap.", "check_against_measurements": {"summary": "Barriers for holes were compared with 18 photoemission values from three groups, mostly of simple oxides on GaN. A change of insulator within one group's values was 0.63 eV off, against 1.03 eV for predicting no change, but among the metal oxides alone it was hardly better than predicting no change. Barriers for electrons failed the same check (1.6 eV off, no better than no change), and oxynitrides, the interface's own dipole and the other properties are unchecked.", "properties": {"barrier for holes": {"bar": "missed, with an error in a change of 0.63 eV, where 0.5 was allowed and predicting no change gives 1.03", "least_change_taken_as_resolved": "0.65 eV"}}, "failed": {"barrier for electrons": "an error in a change of 1.63 eV, against a bar of 0.50 and 1.60 for predicting no change"}}, "known_limit": "Against 12 measured cases on GaN and SiC, ten of this method's conduction edges were within about 0.8 eV, as often high as low. MgO's was about 3 eV too low, and that of an oxide of Al and Ti 1.5 eV too high. So a change in the barrier for electrons between insulators was no better than predicting none.", "caveats": ["By our own rule, a cell is partly crystallised if its cations' strongest Bragg peak is over half a perfect crystal's. Glassy ones have 0.15 to 0.4 of it, and some lie between.", "The hybrid's gaps of these glasses can miss those of real films by about 2 eV either way. Silica's is 9.9 eV against a measured 8.9 (Afanas'ev and Stesmans, 2000), and MgO's barriers on GaN are 2.3 eV for holes and 0.1 for electrons, against a measured 1.2 and 2.8 (Supardan and colleagues, 2019)."], "against_photoemission": "This very pair wasn't compared. In the check's SiO₂ on GaN, the barrier for holes is within 0.1 eV of the median of 2 series of measurements (whose values span 1.2 eV). This design may miss by another amount.", "quench_ps": 13.8, "partly_crystallised": false, "strongest_bragg_peak_of_the_cations": 0.135, "barriers_ev": {"electrons": 2.619, "holes": 1.531}, "r2scan_gap_at_one_k_point_ev": 1.762, "largest_force_left_ev_angstrom": 0.136, "structure_from_learned_potential": {"lattice_angstrom": [[9.567, 5.524, 0.0], [-9.567, 5.524, 0.0], [0.0, 0.0, 49.794]], "sites_fractional": [["Ga", 0.0002, 0.5039, 0.5623], ["Ga", 0.1664, 0.8354, 0.5634], ["Ga", 0.992, 0.9972, 0.5643], ["Ga", 0.1682, 0.3356, 0.5671], ["Ga", 0.3332, 0.6652, 0.5623], ["Ga", 0.3306, 0.1728, 0.5639], ["Ga", 0.521, 0.5052, 0.5639], ["Ga", 0.6611, 0.8355, 0.5604], ["Ga", 0.4926, 0.0006, 0.5632], ["Ga", 0.6658, 0.3319, 0.564], ["Ga", 0.811, 0.656, 0.5622], ["Ga", 0.8297, 0.1658, 0.5614], ["N", 0.1677, 0.6695, 0.5498], ["N", 0.3298, 0.006, 0.5501], ["N", 0.1585, 0.1658, 0.552], ["N", 0.3408, 0.4971, 0.5526], ["N", 0.4936, 0.8353, 0.5502], ["N", 0.5021, 0.3321, 0.5503], ["N", 0.6626, 0.6761, 0.5469], ["N", 0.8306, 0.0021, 0.5496], ["N", 0.6631, 0.1637, 0.5503], ["N", 0.8317, 0.4983, 0.5505], ["N", 0.9907, 0.8268, 0.5528], ["N", 0.999, 0.3331, 0.5515], ["Ga", 0.1671, 0.6676, 0.511], ["Ga", 0.3332, 0.0015, 0.5113], ["Ga", 0.1655, 0.167, 0.5122], ["Ga", 0.3347, 0.4988, 0.5124], ["Ga", 0.4988, 0.8336, 0.511], ["Ga", 0.5004, 0.3332, 0.5114], ["Ga", 0.6658, 0.6672, 0.5094], ["Ga", 0.8334, 0.0002, 0.5107], ["Ga", 0.6659, 0.1662, 0.5112], ["Ga", 0.8331, 0.4993, 0.5113], ["Ga", 0.9986, 0.8324, 0.5122], ["Ga", 0.0008, 0.3334, 0.5117], ["N", 0.0, 0.5, 0.4985], ["N", 0.1667, 0.8333, 0.4985], ["N", 0.0, 0.0, 0.4985], ["N", 0.1667, 0.3333, 0.4985], ["N", 0.3333, 0.6667, 0.4985], ["N", 0.3333, 0.1667, 0.4985], ["N", 0.5, 0.5, 0.4985], ["N", 0.6667, 0.8333, 0.4985], ["N", 0.5, 0.0, 0.4985], ["N", 0.6667, 0.3333, 0.4985], ["N", 0.8333, 0.6667, 0.4985], ["N", 0.8333, 0.1667, 0.4985], ["Ga", 0.0, 0.5, 0.4592], ["Ga", 0.1667, 0.8333, 0.4592], ["Ga", 0.0, 0.0, 0.4592], ["Ga", 0.1667, 0.3333, 0.4592], ["Ga", 0.3333, 0.6667, 0.4592], ["Ga", 0.3333, 0.1667, 0.4592], ["Ga", 0.5, 0.5, 0.4592], ["Ga", 0.6667, 0.8333, 0.4592], ["Ga", 0.5, 0.0, 0.4592], ["Ga", 0.6667, 0.3333, 0.4592], ["Ga", 0.8333, 0.6667, 0.4592], ["Ga", 0.8333, 0.1667, 0.4592], ["N", 0.1667, 0.6667, 0.4463], ["N", 0.3333, 1.0, 0.4463], ["N", 0.1667, 0.1667, 0.4463], ["N", 0.3333, 0.5, 0.4463], ["N", 0.5, 0.8333, 0.4463], ["N", 0.5, 0.3333, 0.4463], ["N", 0.6667, 0.6667, 0.4463], ["N", 0.8333, 1.0, 0.4463], ["N", 0.6667, 0.1667, 0.4463], ["N", 0.8333, 0.5, 0.4463], ["N", 0.0, 0.8333, 0.4463], ["N", 1.0, 0.3333, 0.4463], ["Ga", 0.1667, 0.6667, 0.407], ["Ga", 0.3333, 1.0, 0.407], ["Ga", 0.1667, 0.1667, 0.407], ["Ga", 0.3333, 0.5, 0.407], ["Ga", 0.5, 0.8333, 0.407], ["Ga", 0.5, 0.3333, 0.407], ["Ga", 0.6667, 0.6667, 0.407], ["Ga", 0.8333, 1.0, 0.407], ["Ga", 0.6667, 0.1667, 0.407], ["Ga", 0.8333, 0.5, 0.407], ["Ga", 0.0, 0.8333, 0.407], ["Ga", 1.0, 0.3333, 0.407], ["N", 0.0, 0.5, 0.3941], ["N", 0.1667, 0.8333, 0.3941], ["N", 0.0, 0.0, 0.3941], ["N", 0.1667, 0.3333, 0.3941], ["N", 0.3333, 0.6667, 0.3941], ["N", 0.3333, 0.1667, 0.3941], ["N", 0.5, 0.5, 0.3941], ["N", 0.6667, 0.8333, 0.3941], ["N", 0.5, 0.0, 0.3941], ["N", 0.6667, 0.3333, 0.3941], ["N", 0.8333, 0.6667, 0.3941], ["N", 0.8333, 0.1667, 0.3941], ["Ga", 0.0, 0.5, 0.3548], ["Ga", 0.1667, 0.8333, 0.3548], ["Ga", 0.0, 0.0, 0.3548], ["Ga", 0.1667, 0.3333, 0.3548], ["Ga", 0.3333, 0.6667, 0.3548], ["Ga", 0.3333, 0.1667, 0.3548], ["Ga", 0.5, 0.5, 0.3548], ["Ga", 0.6667, 0.8333, 0.3548], ["Ga", 0.5, 0.0, 0.3548], ["Ga", 0.6667, 0.3333, 0.3548], ["Ga", 0.8333, 0.6667, 0.3548], ["Ga", 0.8333, 0.1667, 0.3548], ["N", 0.1667, 0.6667, 0.342], ["N", 0.3333, 1.0, 0.342], ["N", 0.1667, 0.1667, 0.342], ["N", 0.3333, 0.5, 0.342], ["N", 0.5, 0.8333, 0.342], ["N", 0.5, 0.3333, 0.342], ["N", 0.6667, 0.6667, 0.342], ["N", 0.8333, 1.0, 0.342], ["N", 0.6667, 0.1667, 0.342], ["N", 0.8333, 0.5, 0.342], ["N", 0.0, 0.8333, 0.342], ["N", 1.0, 0.3333, 0.342], ["H", 0.3333, 1.0, 0.3215], ["H", 0.1667, 0.1667, 0.3215], ["H", 0.3333, 0.5, 0.3215], ["H", 0.5, 0.8333, 0.3215], ["H", 0.6667, 0.6667, 0.3215], ["H", 0.6667, 0.1667, 0.3215], ["H", 0.8333, 0.5, 0.3215], ["H", 0.0, 0.8333, 0.3215], ["H", 1.0, 0.3333, 0.3215], ["Ga", 0.0069, 0.5007, 0.9997], ["Ga", 0.1699, 0.8304, 0.0013], ["Ga", 0.9996, 0.9912, 0.9998], ["Ga", 0.1691, 0.3283, 0.0004], ["Ga", 0.3595, 0.6752, 0.9997], ["Ga", 0.3342, 0.162, 0.9941], ["Ga", 0.5056, 0.4995, 0.9951], ["Ga", 0.647, 0.821, 0.0014], ["Ga", 0.507, 0.0046, 0.0022], ["Ga", 0.6687, 0.3343, 0.9995], ["Ga", 0.8344, 0.6646, 0.9994], ["Ga", 0.8362, 0.1646, 0.0048], ["N", 0.1787, 0.6645, 0.0113], ["N", 0.3363, 0.0009, 0.0118], ["N", 0.1671, 0.1604, 0.0115], ["N", 0.3372, 0.4964, 0.0112], ["N", 0.5008, 0.8438, 0.0172], ["N", 0.4993, 0.3296, 0.0108], ["N", 0.6686, 0.6641, 0.0124], ["N", 0.8284, 0.9906, 0.0114], ["N", 0.672, 0.1715, 0.0144], ["N", 0.8381, 0.4994, 0.0118], ["N", 0.0014, 0.8281, 0.014], ["N", 0.0044, 0.3331, 0.0139], ["Ga", 0.1692, 0.6666, 0.0515], ["Ga", 0.3339, 0.0014, 0.0514], ["Ga", 0.1679, 0.1655, 0.0511], ["Ga", 0.3348, 0.4996, 0.0511], ["Ga", 0.4998, 0.8345, 0.0544], ["Ga", 0.4988, 0.3327, 0.0504], ["Ga", 0.6665, 0.665, 0.0515], ["Ga", 0.8326, 0.9972, 0.052], ["Ga", 0.6664, 0.1676, 0.053], ["Ga", 0.8337, 0.4999, 0.0516], ["Ga", 0.9997, 0.8322, 0.0524], ["Ga", 0.0018, 0.3346, 0.0528], ["N", 0.0, 0.5, 0.065], ["N", 0.1667, 0.8333, 0.065], ["N", 0.0, 0.0, 0.065], ["N", 0.1667, 0.3333, 0.065], ["N", 0.3333, 0.6667, 0.065], ["N", 0.3333, 0.1667, 0.065], ["N", 0.5, 0.5, 0.065], ["N", 0.6667, 0.8333, 0.065], ["N", 0.5, 0.0, 0.065], ["N", 0.6667, 0.3333, 0.065], ["N", 0.8333, 0.6667, 0.065], ["N", 0.8333, 0.1667, 0.065], ["Ga", 0.0, 0.5, 0.1043], ["Ga", 0.1667, 0.8333, 0.1043], ["Ga", 0.0, 0.0, 0.1043], ["Ga", 0.1667, 0.3333, 0.1043], ["Ga", 0.3333, 0.6667, 0.1043], ["Ga", 0.3333, 0.1667, 0.1043], ["Ga", 0.5, 0.5, 0.1043], ["Ga", 0.6667, 0.8333, 0.1043], ["Ga", 0.5, 0.0, 0.1043], ["Ga", 0.6667, 0.3333, 0.1043], ["Ga", 0.8333, 0.6667, 0.1043], ["Ga", 0.8333, 0.1667, 0.1043], ["N", 0.1667, 0.6667, 0.1172], ["N", 0.3333, 1.0, 0.1172], ["N", 0.1667, 0.1667, 0.1172], ["N", 0.3333, 0.5, 0.1172], ["N", 0.5, 0.8333, 0.1172], ["N", 0.5, 0.3333, 0.1172], ["N", 0.6667, 0.6667, 0.1172], ["N", 0.8333, 1.0, 0.1172], ["N", 0.6667, 0.1667, 0.1172], ["N", 0.8333, 0.5, 0.1172], ["N", 0.0, 0.8333, 0.1172], ["N", 1.0, 0.3333, 0.1172], ["Ga", 0.1667, 0.6667, 0.1565], ["Ga", 0.3333, 1.0, 0.1565], ["Ga", 0.1667, 0.1667, 0.1565], ["Ga", 0.3333, 0.5, 0.1565], ["Ga", 0.5, 0.8333, 0.1565], ["Ga", 0.5, 0.3333, 0.1565], ["Ga", 0.6667, 0.6667, 0.1565], ["Ga", 0.8333, 1.0, 0.1565], ["Ga", 0.6667, 0.1667, 0.1565], ["Ga", 0.8333, 0.5, 0.1565], ["Ga", 0.0, 0.8333, 0.1565], ["Ga", 1.0, 0.3333, 0.1565], ["N", 0.0, 0.5, 0.1693], ["N", 0.1667, 0.8333, 0.1693], ["N", 0.0, 0.0, 0.1693], ["N", 0.1667, 0.3333, 0.1693], ["N", 0.3333, 0.6667, 0.1693], ["N", 0.3333, 0.1667, 0.1693], ["N", 0.5, 0.5, 0.1693], ["N", 0.6667, 0.8333, 0.1693], ["N", 0.5, 0.0, 0.1693], ["N", 0.6667, 0.3333, 0.1693], ["N", 0.8333, 0.6667, 0.1693], ["N", 0.8333, 0.1667, 0.1693], ["Ga", 0.0, 0.5, 0.2086], ["Ga", 0.1667, 0.8333, 0.2086], ["Ga", 0.0, 0.0, 0.2086], ["Ga", 0.1667, 0.3333, 0.2086], ["Ga", 0.3333, 0.6667, 0.2086], ["Ga", 0.3333, 0.1667, 0.2086], ["Ga", 0.5, 0.5, 0.2086], ["Ga", 0.6667, 0.8333, 0.2086], ["Ga", 0.5, 0.0, 0.2086], ["Ga", 0.6667, 0.3333, 0.2086], ["Ga", 0.8333, 0.6667, 0.2086], ["Ga", 0.8333, 0.1667, 0.2086], ["N", 0.1667, 0.6667, 0.2215], ["N", 0.3333, 1.0, 0.2215], ["N", 0.1667, 0.1667, 0.2215], ["N", 0.3333, 0.5, 0.2215], ["N", 0.5, 0.8333, 0.2215], ["N", 0.5, 0.3333, 0.2215], ["N", 0.6667, 0.6667, 0.2215], ["N", 0.8333, 1.0, 0.2215], ["N", 0.6667, 0.1667, 0.2215], ["N", 0.8333, 0.5, 0.2215], ["N", 0.0, 0.8333, 0.2215], ["N", 1.0, 0.3333, 0.2215], ["H", 0.3333, 1.0, 0.242], ["H", 0.1667, 0.1667, 0.242], ["H", 0.3333, 0.5, 0.242], ["H", 0.5, 0.8333, 0.242], ["H", 0.6667, 0.6667, 0.242], ["H", 0.6667, 0.1667, 0.242], ["H", 0.8333, 0.5, 0.242], ["H", 0.0, 0.8333, 0.242], ["H", 1.0, 0.3333, 0.242], ["Ba", 0.109, 0.1102, 0.9222], ["Si", 0.4923, 0.5471, 0.8483], ["O", 0.3291, 0.8332, 0.6406], ["O", 0.6642, 0.8415, 0.5976], ["Ba", 0.968, 0.5537, 0.9098], ["Si", 0.0436, 0.0873, 0.7286], ["O", 0.7246, 0.4517, 0.8903], ["O", 0.6073, 0.1165, 0.6457], ["O", 0.3877, 0.9939, 0.8423], ["Si", 0.7124, 0.2414, 0.6673], ["O", 0.5615, 0.2624, 0.8518], ["Si", 0.6872, 0.1686, 0.9536], ["O", 0.748, 0.9284, 0.7709], ["O", 0.8441, 0.0359, 0.9034], ["O", 0.2649, 0.0291, 0.7733], ["O", 0.2008, 0.724, 0.6865], ["O", 0.9883, 0.0536, 0.6985], ["O", 0.0104, 0.4693, 0.9622], ["Si", 0.4486, 0.8861, 0.8418], ["O", 0.3976, 0.0951, 0.8925], ["Ba", 0.7868, 0.3677, 0.7323], ["O", 0.4721, 0.7619, 0.7799], ["O", 0.1403, 0.8112, 0.9648], ["O", 0.2869, 0.1487, 0.8486], ["O", 0.5122, 0.6483, 0.8228], ["O", 0.7806, 0.2139, 0.6922], ["O", 0.6352, 0.6567, 0.7681], ["O", 0.4299, 0.335, 0.6964], ["O", 0.3138, 0.6481, 0.5993], ["Ba", 0.6255, 0.7244, 0.9324], ["O", 0.4695, 0.3429, 0.6427], ["O", 0.3526, 0.4024, 0.8409], ["O", 0.1489, 0.376, 0.6029], ["O", 0.0254, 0.5646, 0.7222], ["Ba", 0.0487, 0.2918, 0.6718], ["O", 0.5607, 0.7793, 0.7311], ["O", 0.6793, 0.3046, 0.9623], ["O", 0.1934, 0.2033, 0.6454], ["O", 0.9753, 0.3017, 0.9214], ["Si", 0.4108, 0.1251, 0.8613], ["O", 0.3383, 0.7472, 0.8242], ["O", 0.4182, 0.4396, 0.7447], ["Ba", 0.2071, 0.2367, 0.7913], ["O", 0.0258, 0.5282, 0.599], ["O", 0.5319, 0.5, 0.9597], ["Si", 0.2488, 0.266, 0.8602], ["O", 0.0271, 0.8212, 0.9205], ["O", 0.2868, 0.2964, 0.8911], ["Si", 0.1334, 0.8972, 0.7591], ["O", 0.6866, 0.2939, 0.5998], ["Si", 0.0828, 0.7181, 0.7095], ["Ba", 0.8312, 0.0315, 0.8462], ["Ba", 0.5226, 0.1266, 0.7933], ["O", 0.8504, 0.2446, 0.8745], ["O", 0.3252, 0.1408, 0.958], ["Ba", 0.507, 0.7147, 0.6399], ["O", 0.1177, 0.2941, 0.9637], ["O", 0.8411, 0.1903, 0.9655], ["O", 0.787, 0.1152, 0.6035], ["O", 0.6577, 0.352, 0.6745], ["Si", 0.3378, 0.9474, 0.618], ["O", 0.6295, 0.5297, 0.8489], ["O", 0.6059, 0.4043, 0.7747], ["Si", 0.0028, 0.8127, 0.9524], ["O", 0.3358, 0.2409, 0.5977], ["O", 0.8253, 0.4682, 0.8396], ["Si", 0.8381, 0.1774, 0.9032], ["Si", 0.1805, 0.7096, 0.654], ["O", 0.8303, 0.3108, 0.6417], ["O", 0.5962, 0.9694, 0.8275], ["O", 0.9787, 0.758, 0.6955], ["O", 0.0503, 0.7167, 0.6435], ["O", 0.2598, 0.5165, 0.7952], ["Si", 0.5847, 0.5017, 0.7532], ["Ba", 0.0411, 0.9437, 0.6552], ["O", 0.9864, 0.9453, 0.9634], ["Si", 0.8445, 0.1029, 0.7716], ["Ba", 0.2792, 0.6273, 0.7388], ["Si", 0.8002, 0.9678, 0.6127], ["O", 0.7015, 0.1615, 0.9213], ["O", 0.6807, 0.5318, 0.7274], ["Ba", 0.7634, 0.7719, 0.7053], ["O", 0.2607, 0.4408, 0.7039], ["O", 0.2023, 0.5853, 0.8782], ["Ba", 0.8168, 0.6294, 0.8018], ["O", 0.9584, 0.1479, 0.7461], ["O", 0.5087, 0.7361, 0.9737], ["Si", 0.1619, 0.5244, 0.6106], ["O", 0.783, 0.9341, 0.6439], ["O", 0.8596, 0.6726, 0.962], ["O", 0.0962, 0.2204, 0.849], ["O", 0.9467, 0.992, 0.6005], ["Si", 0.6921, 0.4232, 0.8589], ["O", 0.2092, 0.2101, 0.7299], ["O", 0.6728, 0.5529, 0.5895], ["Si", 0.9971, 0.3228, 0.9537], ["Si", 0.3644, 0.6733, 0.8865], ["Si", 0.5405, 0.4064, 0.6719], ["Ba", 0.8085, 0.5398, 0.6299], ["Si", 0.3293, 0.3587, 0.7173], ["O", 0.7474, 0.1716, 0.7679], ["Si", 0.607, 0.7884, 0.7615], ["O", 0.4447, 0.8316, 0.8723], ["O", 0.3934, 0.7067, 0.9178], ["O", 0.2015, 0.8763, 0.5989], ["Si", 0.7106, 0.1934, 0.6195], ["Si", 0.3251, 0.2158, 0.6299], ["O", 0.0319, 0.955, 0.745], ["Ba", 0.0508, 0.43, 0.8394], ["O", 0.5603, 0.0249, 0.9651], ["O", 0.4822, 0.0043, 0.6005], ["O", 0.0327, 0.7692, 0.7781], ["O", 0.325, 0.0668, 0.6351], ["Ba", 0.5029, 0.3294, 0.9245], ["O", 0.1826, 0.8338, 0.7328], ["O", 0.6174, 0.5726, 0.6678], ["O", 0.9388, 0.1493, 0.7986], ["Ba", 0.3502, 0.9162, 0.9288], ["O", 0.1758, 0.5605, 0.6435], ["O", 0.469, 0.6102, 0.8761], ["Si", 0.3895, 0.6592, 0.8055]]}, "structure_after_r2scan": {"lattice_angstrom": [[9.567, 5.524, 0.0], [-9.567, 5.524, 0.0], [0.0, 0.0, 49.794]], "sites_fractional": [["Ga", 0.0026, 0.5053, 0.5627], ["Ga", 0.1684, 0.8362, 0.5638], ["Ga", 0.9956, 0.9991, 0.5643], ["Ga", 0.1696, 0.3372, 0.5672], ["Ga", 0.3351, 0.6663, 0.5627], ["Ga", 0.3333, 0.1743, 0.5642], ["Ga", 0.5222, 0.5059, 0.5641], ["Ga", 0.6637, 0.8367, 0.5608], ["Ga", 0.494, 0.0007, 0.5635], ["Ga", 0.6685, 0.3323, 0.5643], ["Ga", 0.8124, 0.6568, 0.5624], ["Ga", 0.8318, 0.1668, 0.5616], ["N", 0.1699, 0.6706, 0.5499], ["N", 0.3315, 0.0069, 0.5503], ["N", 0.1619, 0.1681, 0.5522], ["N", 0.3419, 0.4982, 0.5526], ["N", 0.4962, 0.836, 0.5504], ["N", 0.5049, 0.3334, 0.5505], ["N", 0.6642, 0.6768, 0.547], ["N", 0.8332, 0.0033, 0.5497], ["N", 0.6645, 0.1637, 0.5505], ["N", 0.8337, 0.4993, 0.5507], ["N", 0.9928, 0.8279, 0.553], ["N", 0.0006, 0.3344, 0.5516], ["Ga", 0.1674, 0.6677, 0.5112], ["Ga", 0.3333, 0.0015, 0.5115], ["Ga", 0.166, 0.1675, 0.5123], ["Ga", 0.335, 0.499, 0.5125], ["Ga", 0.4991, 0.8337, 0.5112], ["Ga", 0.5007, 0.3333, 0.5115], ["Ga", 0.6659, 0.6674, 0.5095], ["Ga", 0.8337, 0.0003, 0.5108], ["Ga", 0.6659, 0.1662, 0.5113], ["Ga", 0.8333, 0.4995, 0.5114], ["Ga", 0.9989, 0.8324, 0.5123], ["Ga", 0.0009, 0.3335, 0.5118], ["N", 0.0, 0.5, 0.4985], ["N", 0.1667, 0.8333, 0.4985], ["N", 0.0, 0.0, 0.4985], ["N", 0.1667, 0.3333, 0.4985], ["N", 0.3333, 0.6667, 0.4985], ["N", 0.3333, 0.1667, 0.4985], ["N", 0.5, 0.5, 0.4985], ["N", 0.6667, 0.8333, 0.4985], ["N", 0.5, 0.0, 0.4985], ["N", 0.6667, 0.3333, 0.4985], ["N", 0.8333, 0.6667, 0.4985], ["N", 0.8333, 0.1667, 0.4985], ["Ga", 0.0, 0.5, 0.4592], ["Ga", 0.1667, 0.8333, 0.4592], ["Ga", 0.0, 0.0, 0.4592], ["Ga", 0.1667, 0.3333, 0.4592], ["Ga", 0.3333, 0.6667, 0.4592], ["Ga", 0.3333, 0.1667, 0.4592], ["Ga", 0.5, 0.5, 0.4592], ["Ga", 0.6667, 0.8333, 0.4592], ["Ga", 0.5, 0.0, 0.4592], ["Ga", 0.6667, 0.3333, 0.4592], ["Ga", 0.8333, 0.6667, 0.4592], ["Ga", 0.8333, 0.1667, 0.4592], ["N", 0.1667, 0.6667, 0.4463], ["N", 0.3333, 1.0, 0.4463], ["N", 0.1667, 0.1667, 0.4463], ["N", 0.3333, 0.5, 0.4463], ["N", 0.5, 0.8333, 0.4463], ["N", 0.5, 0.3333, 0.4463], ["N", 0.6667, 0.6667, 0.4463], ["N", 0.8333, 1.0, 0.4463], ["N", 0.6667, 0.1667, 0.4463], ["N", 0.8333, 0.5, 0.4463], ["N", 0.0, 0.8333, 0.4463], ["N", 1.0, 0.3333, 0.4463], ["Ga", 0.1667, 0.6667, 0.407], ["Ga", 0.3333, 1.0, 0.407], ["Ga", 0.1667, 0.1667, 0.407], ["Ga", 0.3333, 0.5, 0.407], ["Ga", 0.5, 0.8333, 0.407], ["Ga", 0.5, 0.3333, 0.407], ["Ga", 0.6667, 0.6667, 0.407], ["Ga", 0.8333, 1.0, 0.407], ["Ga", 0.6667, 0.1667, 0.407], ["Ga", 0.8333, 0.5, 0.407], ["Ga", 0.0, 0.8333, 0.407], ["Ga", 1.0, 0.3333, 0.407], ["N", 0.0, 0.5, 0.3941], ["N", 0.1667, 0.8333, 0.3941], ["N", 0.0, 0.0, 0.3941], ["N", 0.1667, 0.3333, 0.3941], ["N", 0.3333, 0.6667, 0.3941], ["N", 0.3333, 0.1667, 0.3941], ["N", 0.5, 0.5, 0.3941], ["N", 0.6667, 0.8333, 0.3941], ["N", 0.5, 0.0, 0.3941], ["N", 0.6667, 0.3333, 0.3941], ["N", 0.8333, 0.6667, 0.3941], ["N", 0.8333, 0.1667, 0.3941], ["Ga", 0.0, 0.5, 0.3548], ["Ga", 0.1667, 0.8333, 0.3548], ["Ga", 0.0, 0.0, 0.3548], ["Ga", 0.1667, 0.3333, 0.3548], ["Ga", 0.3333, 0.6667, 0.3548], ["Ga", 0.3333, 0.1667, 0.3548], ["Ga", 0.5, 0.5, 0.3548], ["Ga", 0.6667, 0.8333, 0.3548], ["Ga", 0.5, 0.0, 0.3548], ["Ga", 0.6667, 0.3333, 0.3548], ["Ga", 0.8333, 0.6667, 0.3548], ["Ga", 0.8333, 0.1667, 0.3548], ["N", 0.1667, 0.6667, 0.342], ["N", 0.3333, 1.0, 0.342], ["N", 0.1667, 0.1667, 0.342], ["N", 0.3333, 0.5, 0.342], ["N", 0.5, 0.8333, 0.342], ["N", 0.5, 0.3333, 0.342], ["N", 0.6667, 0.6667, 0.342], ["N", 0.8333, 1.0, 0.342], ["N", 0.6667, 0.1667, 0.342], ["N", 0.8333, 0.5, 0.342], ["N", 0.0, 0.8333, 0.342], ["N", 1.0, 0.3333, 0.342], ["H", 0.3333, 1.0, 0.3215], ["H", 0.1667, 0.1667, 0.3215], ["H", 0.3333, 0.5, 0.3215], ["H", 0.5, 0.8333, 0.3215], ["H", 0.6667, 0.6667, 0.3215], ["H", 0.6667, 0.1667, 0.3215], ["H", 0.8333, 0.5, 0.3215], ["H", 0.0, 0.8333, 0.3215], ["H", 1.0, 0.3333, 0.3215], ["Ga", 0.0053, 0.5012, 0.9997], ["Ga", 0.1671, 0.8304, 0.0013], ["Ga", 0.9987, 0.9928, 0.9998], ["Ga", 0.1665, 0.3285, 0.0002], ["Ga", 0.3574, 0.6752, 0.9998], ["Ga", 0.3322, 0.1617, 0.9945], ["Ga", 0.502, 0.4978, 0.9955], ["Ga", 0.6461, 0.821, 0.0011], ["Ga", 0.5049, 0.0037, 0.0022], ["Ga", 0.6672, 0.3342, 0.0001], ["Ga", 0.8326, 0.6655, 0.9995], ["Ga", 0.8343, 0.1648, 0.0047], ["N", 0.1768, 0.665, 0.0113], ["N", 0.3344, 0.9998, 0.0119], ["N", 0.166, 0.1617, 0.0116], ["N", 0.3347, 0.4963, 0.0113], ["N", 0.5003, 0.8433, 0.0172], ["N", 0.498, 0.3292, 0.0112], ["N", 0.666, 0.6635, 0.0124], ["N", 0.8274, 0.9913, 0.0113], ["N", 0.6704, 0.1708, 0.0145], ["N", 0.8371, 0.5003, 0.0119], ["N", 0.9996, 0.8292, 0.0141], ["N", 0.0023, 0.3332, 0.0138], ["Ga", 0.1691, 0.6667, 0.0514], ["Ga", 0.3335, 0.0011, 0.0514], ["Ga", 0.1677, 0.1659, 0.0511], ["Ga", 0.3343, 0.4995, 0.0511], ["Ga", 0.4997, 0.8345, 0.0543], ["Ga", 0.4985, 0.3326, 0.0506], ["Ga", 0.6661, 0.6651, 0.0515], ["Ga", 0.8322, 0.9971, 0.0519], ["Ga", 0.6661, 0.1674, 0.0531], ["Ga", 0.8336, 0.5001, 0.0516], ["Ga", 0.9994, 0.8324, 0.0524], ["Ga", 0.0016, 0.3346, 0.0527], ["N", 0.0, 0.5, 0.065], ["N", 0.1667, 0.8333, 0.065], ["N", 0.0, 0.0, 0.065], ["N", 0.1667, 0.3333, 0.065], ["N", 0.3333, 0.6667, 0.065], ["N", 0.3333, 0.1667, 0.065], ["N", 0.5, 0.5, 0.065], ["N", 0.6667, 0.8333, 0.065], ["N", 0.5, 0.0, 0.065], ["N", 0.6667, 0.3333, 0.065], ["N", 0.8333, 0.6667, 0.065], ["N", 0.8333, 0.1667, 0.065], ["Ga", 0.0, 0.5, 0.1043], ["Ga", 0.1667, 0.8333, 0.1043], ["Ga", 0.0, 0.0, 0.1043], ["Ga", 0.1667, 0.3333, 0.1043], ["Ga", 0.3333, 0.6667, 0.1043], ["Ga", 0.3333, 0.1667, 0.1043], ["Ga", 0.5, 0.5, 0.1043], ["Ga", 0.6667, 0.8333, 0.1043], ["Ga", 0.5, 0.0, 0.1043], ["Ga", 0.6667, 0.3333, 0.1043], ["Ga", 0.8333, 0.6667, 0.1043], ["Ga", 0.8333, 0.1667, 0.1043], ["N", 0.1667, 0.6667, 0.1172], ["N", 0.3333, 1.0, 0.1172], ["N", 0.1667, 0.1667, 0.1172], ["N", 0.3333, 0.5, 0.1172], ["N", 0.5, 0.8333, 0.1172], ["N", 0.5, 0.3333, 0.1172], ["N", 0.6667, 0.6667, 0.1172], ["N", 0.8333, 1.0, 0.1172], ["N", 0.6667, 0.1667, 0.1172], ["N", 0.8333, 0.5, 0.1172], ["N", 0.0, 0.8333, 0.1172], ["N", 1.0, 0.3333, 0.1172], ["Ga", 0.1667, 0.6667, 0.1565], ["Ga", 0.3333, 1.0, 0.1565], ["Ga", 0.1667, 0.1667, 0.1565], ["Ga", 0.3333, 0.5, 0.1565], ["Ga", 0.5, 0.8333, 0.1565], ["Ga", 0.5, 0.3333, 0.1565], ["Ga", 0.6667, 0.6667, 0.1565], ["Ga", 0.8333, 1.0, 0.1565], ["Ga", 0.6667, 0.1667, 0.1565], ["Ga", 0.8333, 0.5, 0.1565], ["Ga", 0.0, 0.8333, 0.1565], ["Ga", 1.0, 0.3333, 0.1565], ["N", 0.0, 0.5, 0.1693], ["N", 0.1667, 0.8333, 0.1693], ["N", 0.0, 0.0, 0.1693], ["N", 0.1667, 0.3333, 0.1693], ["N", 0.3333, 0.6667, 0.1693], ["N", 0.3333, 0.1667, 0.1693], ["N", 0.5, 0.5, 0.1693], ["N", 0.6667, 0.8333, 0.1693], ["N", 0.5, 0.0, 0.1693], ["N", 0.6667, 0.3333, 0.1693], ["N", 0.8333, 0.6667, 0.1693], ["N", 0.8333, 0.1667, 0.1693], ["Ga", 0.0, 0.5, 0.2086], ["Ga", 0.1667, 0.8333, 0.2086], ["Ga", 0.0, 0.0, 0.2086], ["Ga", 0.1667, 0.3333, 0.2086], ["Ga", 0.3333, 0.6667, 0.2086], ["Ga", 0.3333, 0.1667, 0.2086], ["Ga", 0.5, 0.5, 0.2086], ["Ga", 0.6667, 0.8333, 0.2086], ["Ga", 0.5, 0.0, 0.2086], ["Ga", 0.6667, 0.3333, 0.2086], ["Ga", 0.8333, 0.6667, 0.2086], ["Ga", 0.8333, 0.1667, 0.2086], ["N", 0.1667, 0.6667, 0.2215], ["N", 0.3333, 1.0, 0.2215], ["N", 0.1667, 0.1667, 0.2215], ["N", 0.3333, 0.5, 0.2215], ["N", 0.5, 0.8333, 0.2215], ["N", 0.5, 0.3333, 0.2215], ["N", 0.6667, 0.6667, 0.2215], ["N", 0.8333, 1.0, 0.2215], ["N", 0.6667, 0.1667, 0.2215], ["N", 0.8333, 0.5, 0.2215], ["N", 0.0, 0.8333, 0.2215], ["N", 1.0, 0.3333, 0.2215], ["H", 0.3333, 1.0, 0.242], ["H", 0.1667, 0.1667, 0.242], ["H", 0.3333, 0.5, 0.242], ["H", 0.5, 0.8333, 0.242], ["H", 0.6667, 0.6667, 0.242], ["H", 0.6667, 0.1667, 0.242], ["H", 0.8333, 0.5, 0.242], ["H", 0.0, 0.8333, 0.242], ["H", 1.0, 0.3333, 0.242], ["Ba", 0.1015, 0.1127, 0.9208], ["Si", 0.4798, 0.5574, 0.8492], ["O", 0.3339, 0.833, 0.6414], ["O", 0.6734, 0.8457, 0.598], ["Ba", 0.9648, 0.5593, 0.9087], ["Si", 0.0574, 0.0919, 0.7304], ["O", 0.7172, 0.463, 0.8916], ["O", 0.6245, 0.1248, 0.646], ["O", 0.3757, 0.0051, 0.8416], ["Si", 0.7274, 0.2501, 0.6677], ["O", 0.5498, 0.2709, 0.8541], ["Si", 0.6823, 0.1689, 0.9538], ["O", 0.7638, 0.9374, 0.7736], ["O", 0.8344, 0.0389, 0.9028], ["O", 0.2754, 0.0351, 0.7743], ["O", 0.2104, 0.727, 0.6876], ["O", 0.9955, 0.0589, 0.7007], ["O", 0.0064, 0.4704, 0.9623], ["Si", 0.4367, 0.897, 0.8426], ["O", 0.3714, 0.0939, 0.8921], ["Ba", 0.7962, 0.3732, 0.7334], ["O", 0.4854, 0.7842, 0.7811], ["O", 0.1324, 0.8099, 0.9649], ["O", 0.2783, 0.1653, 0.8478], ["O", 0.5096, 0.6614, 0.8237], ["O", 0.7961, 0.2235, 0.6927], ["O", 0.6363, 0.6636, 0.7703], ["O", 0.4453, 0.3408, 0.6974], ["O", 0.3182, 0.6493, 0.5997], ["Ba", 0.597, 0.7074, 0.931], ["O", 0.4779, 0.3399, 0.6435], ["O", 0.3347, 0.4168, 0.8417], ["O", 0.1524, 0.3773, 0.6031], ["O", 0.0366, 0.5665, 0.7235], ["Ba", 0.0593, 0.2944, 0.6728], ["O", 0.5781, 0.7954, 0.7327], ["O", 0.6747, 0.3043, 0.9631], ["O", 0.2027, 0.2048, 0.6462], ["O", 0.967, 0.3026, 0.9212], ["Si", 0.3957, 0.1333, 0.8613], ["O", 0.3353, 0.7601, 0.8236], ["O", 0.4276, 0.4446, 0.7456], ["Ba", 0.2185, 0.249, 0.7919], ["O", 0.0306, 0.5305, 0.5994], ["O", 0.5179, 0.4938, 0.9598], ["Si", 0.2417, 0.28, 0.862], ["O", 0.0225, 0.8253, 0.9204], ["O", 0.295, 0.3125, 0.8921], ["Si", 0.1436, 0.9004, 0.7609], ["O", 0.6996, 0.299, 0.5999], ["Si", 0.0935, 0.7207, 0.7112], ["Ba", 0.8234, 0.0301, 0.8477], ["Ba", 0.5311, 0.1357, 0.7939], ["O", 0.8372, 0.2484, 0.8744], ["O", 0.3225, 0.1376, 0.9586], ["Ba", 0.5165, 0.7238, 0.6404], ["O", 0.1129, 0.2954, 0.9635], ["O", 0.8367, 0.1908, 0.9655], ["O", 0.7974, 0.12, 0.6039], ["O", 0.6719, 0.36, 0.6747], ["Si", 0.3392, 0.9439, 0.6183], ["O", 0.6141, 0.5363, 0.851], ["O", 0.6096, 0.4133, 0.7779], ["Si", 0.9973, 0.8158, 0.9523], ["O", 0.3432, 0.2387, 0.5984], ["O", 0.8123, 0.4773, 0.8408], ["Si", 0.8288, 0.1808, 0.9029], ["Si", 0.1863, 0.7097, 0.6553], ["O", 0.8466, 0.3219, 0.6421], ["O", 0.5895, 0.9821, 0.8301], ["O", 0.9899, 0.7624, 0.6977], ["O", 0.0556, 0.718, 0.6454], ["O", 0.2691, 0.5341, 0.7932], ["Si", 0.5925, 0.5095, 0.7557], ["Ba", 0.0498, 0.9466, 0.6572], ["O", 0.9884, 0.9526, 0.9633], ["Si", 0.8606, 0.1126, 0.7741], ["Ba", 0.2936, 0.6321, 0.7396], ["Si", 0.8098, 0.9726, 0.613], ["O", 0.693, 0.1638, 0.9215], ["O", 0.6929, 0.5399, 0.7306], ["Ba", 0.7732, 0.7736, 0.7071], ["O", 0.2721, 0.4427, 0.7047], ["O", 0.1855, 0.5871, 0.8767], ["Ba", 0.8212, 0.6474, 0.8044], ["O", 0.9828, 0.1568, 0.7501], ["O", 0.5058, 0.7368, 0.9736], ["Si", 0.1663, 0.526, 0.6111], ["O", 0.7938, 0.9402, 0.6443], ["O", 0.8526, 0.6784, 0.9622], ["O", 0.0822, 0.2272, 0.8554], ["O", 0.9553, 0.9959, 0.6007], ["Si", 0.6798, 0.4318, 0.8603], ["O", 0.2246, 0.2114, 0.7304], ["O", 0.6739, 0.5552, 0.5899], ["Si", 0.9922, 0.3242, 0.9534], ["Si", 0.3448, 0.6788, 0.8864], ["Si", 0.5511, 0.4097, 0.6721], ["Ba", 0.8151, 0.5462, 0.6299], ["Si", 0.342, 0.3619, 0.7181], ["O", 0.7646, 0.1815, 0.7692], ["Si", 0.6192, 0.8021, 0.7634], ["O", 0.4202, 0.8394, 0.8732], ["O", 0.3668, 0.7047, 0.918], ["O", 0.2015, 0.871, 0.5995], ["Si", 0.7292, 0.2047, 0.6201], ["Si", 0.3328, 0.2145, 0.6305], ["O", 0.0429, 0.9563, 0.7459], ["Ba", 0.0327, 0.4237, 0.8388], ["O", 0.5553, 0.0248, 0.9652], ["O", 0.4815, 0.0001, 0.6006], ["O", 0.0418, 0.7757, 0.7805], ["O", 0.3289, 0.0637, 0.6358], ["Ba", 0.4984, 0.3249, 0.9251], ["O", 0.1926, 0.8339, 0.735], ["O", 0.6264, 0.5759, 0.6679], ["O", 0.95, 0.1605, 0.8017], ["Ba", 0.3395, 0.9222, 0.929], ["O", 0.1804, 0.5613, 0.6441], ["O", 0.4577, 0.6254, 0.8765], ["Si", 0.3924, 0.6759, 0.8053]]}, "definitions": "The barrier for holes is the channel's valence edge less the insulator's, and that for electrons is the insulator's conduction edge less the channel's. By our own rule, the glass's valence edge passes over one filled level for every 20 anions, which in oxides usually puts it 0.2 to 0.7 eV under the highest, and with nitrogen can put it further. Its conduction edge passes over up to as many empty levels that are spread over fewer than ten atoms.", "run_times": ["r²SCAN and HSE06 on the channel's crystal (4 atoms): 11 s on 16 vCPUs (Intel Xeon).", "melt, quench and vibrations of the glass with PET-MAD, 6 runs (104 atoms): 977 to 2,021 s each on 4 vCPUs (AMD EPYC, Intel Xeon).", "r²SCAN relaxation of the glass in the DFT code, 6 runs (104 atoms): 149 to 1,485 s each on 16 vCPUs (AMD EPYC, Intel Xeon).", "levels of the glass in the DFT code, once with HSE06 and twice with dielectric-dependent PBE0, 6 runs (104 atoms): 160 to 282 s each on 16 vCPUs (AMD EPYC).", "melt and quench of the insulator on the channel with PET-MAD, 10 runs (289 atoms): 1,149 to 2,038 s each on 16 vCPUs (AMD EPYC).", "r²SCAN relaxation of the stack in the DFT code, 10 runs (379 atoms): 399 to 602 s each on 16 vCPUs (AMD EPYC)."]}